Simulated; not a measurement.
{"film": "densified amorphous SiO₂", "gas": "Ar", "method": "Plane-wave PAW DFT in VASP 6.6.1, at Γ, in fixed periodic cells with one neutral molecule or atom of the gas. The learned potential PET-MAD-S 1.6, with D3, proposed the sites and paths, and chose the optimiser's steps. Any structure here was then relaxed on r²SCAN+rVV10's own forces, with a cutoff of 400 eV and VASP's standard PAW datasets for most non-metals. Those settings also gave the vibrations, and leave multiple bonds such as N₂'s about 1% too long. Energies are single points at those structures, with more accurate datasets and a cutoff of 600 eV, in r²SCAN+rVV10, rev-vdW-DF2, PBE0-D3(BJ) and r²SCAN. The last lacks long-range dispersion, and any of them may prefer another site or path than the first's. Spin is assumed to be absent. Energies have no zero-point or thermal term, unless they say so.", "cells": "The film is modelled by 5 periodic cells, with no surface, which were chosen from 12 for a low energy and a wide gap. Each was built from chosen groups, with no dangling bond, by Wooten, Winer and Weaire's bond switching on our own rough springs, at a chosen 2.7 g/cm³, so its chemistry is assumed, and a deposited film has more defects. The learned potential PET-MAD-S 1.6 then relaxed each, with or without a brief anneal, and kept whichever of 40 or more local disturbances lowered it, and r²SCAN+rVV10 relaxed it to zero stress. This case tried 5 of them, with their atoms relaxed again in VASP.", "check_against_measurements": "This case has no verdict of its own. r²SCAN+rVV10's medians, with zero-point energy, were compared with measurements by marks that were set beforehand. For He, Ne, H₂, O₂, Ar and N₂ in plain, melt-quenched amorphous SiO₂ they're 0.07 eV from silica glass's heats of solution on average, and five bind too strongly. That passes the mark of 0.1 eV, but is 64% of their mean size, so it shows little more than that they're small. SiO₂ of ordinary density that was built by bond switching does the same.", "known_errors": "These are in r²SCAN+rVV10, with percentages of the values' mean size. A case's cells scatter by 0.12 eV (33%) on average, as a standard deviation, so a median of five is itself rough. In cells of 22 films, nearly all of light elements, eight k-points, relaxing at the final settings, or single points in a second code (our DFT code) each moved the value by at most 0.006 eV (under 2%) on average, as did eight copies of the cell with one molecule, in the learned potential. A harder search from another seed found a site more than 0.05 eV lower in 1 of 30 cells, by 0.38 eV (57% of that one).", "film_alone": {"atoms_in_a_cell": {"Si": 40, "O": 80}, "density_g_per_cm3": 2.55, "median_gap_at_Γ_eV": {"r²SCAN+rVV10": 6.13, "rev-vdW-DF2": 5.42, "PBE0-D3(BJ)": 8.2, "r²SCAN": 6.24}}, "definitions": "A cell's energy of solution is that of moving one molecule or atom from the vacuum to the lowest site found in that cell, and is negative where it binds. The gas has to stay whole, with no new covalent bond, though it may bind to a metal's ion, and H₂O, NH₃, HF and H₂ to any cation. The potential relaxed it from dozens of starts in each cell, and r²SCAN+rVV10 from the lowest few of those. A real film also has rare sites that cells so small lack, which could hold the first of a gas more tightly. The gas's vibrations are harmonic, with the film held. One whose force constant is negative or under 0.05 eV/Å² is listed as soft, and is raised to that wherever it's used. The film's strain energy is that of its atoms as they stand, with the gas taken away, minus the relaxed film's. Two of the film's atoms count as bonded up to 0.33 Å beyond their covalent radii's sum, but not a metal to a metal, Si or Ge, nor two cations that only share an edge. A bond is listed as broken or made only if their distance also changes by more than 0.5 Å.", "cells_with_a_value": 5, "median_energy_of_solution_eV": {"r²SCAN+rVV10": 0.03, "rev-vdW-DF2": 0.12, "PBE0-D3(BJ)": 0.13, "r²SCAN": 0.29}, "methods_with_dispersion_agree": {"on_the_sign": true, "spread_eV": 0.1}, "r²SCAN+rVV10's_median_with_the_gas's_zero-point_energy_eV": 0.05, "by_cell": {"cell 1": {"energy_above_the_free_gas_eV": {"r²SCAN+rVV10": 0.26, "rev-vdW-DF2": 0.38, "PBE0-D3(BJ)": 0.36, "r²SCAN": 0.53}, "r²SCAN+rVV10": {"zero-point_energy_above_the_free_gas's_eV": 0.02, "gas's_wavenumbers_per_cm": [80, 100, 200], "nearest_contacts_Å": "Ar···O 2.75, Ar···O 2.82, Ar···O 2.98, Ar···O 3.01, Ar···O 3.03, Ar···O 3.06", "gas's_Bader_charge": 0.0, "from_its_centre_to_the_untouched_film's_nearest_atom_Å": 2.43, "film's_largest_move_Å": "O 0.33", "film's_strain_energy_eV": 0.16, "film's_bonds_changed": "none", "film's_atoms_within_4_Å_of_that_centre": "O -2.42 -0.93 0.91; O 1.99 1.28 -1.54; O 1.60 2.38 0.79; O 2.45 -1.75 0.00; O 0.91 -1.97 2.11; O -1.71 -2.04 -1.50; Si -2.86 -1.39 -0.59; O -1.79 1.10 2.47; O -0.46 1.36 -2.91; Si 0.83 2.14 -2.30; O 0.17 3.14 -1.19; Si 2.74 1.98 -0.28; Si 0.50 3.48 0.37; Si -3.01 0.25 1.86; O 1.77 -1.85 -2.57; Si 2.09 -2.69 1.26; O -0.66 3.27 1.47; O -3.39 -0.07 -1.35; Si -0.81 2.35 2.81; Si 2.99 -1.89 -1.51; O 0.64 1.84 3.36; O 3.80 1.11 0.54"}}, "cell 2": {"energy_above_the_free_gas_eV": {"r²SCAN+rVV10": -0.26, "rev-vdW-DF2": -0.17, "PBE0-D3(BJ)": -0.18, "r²SCAN": -0.01}, "r²SCAN+rVV10": {"zero-point_energy_above_the_free_gas's_eV": 0.02, "gas's_wavenumbers_per_cm": [60, 70, 110], "nearest_contacts_Å": "Ar···O 3.06, Ar···O 3.16, Ar···O 3.25, Ar···O 3.27, Ar···O 3.27, Ar···O 3.31", "gas's_Bader_charge": 0.0, "from_its_centre_to_the_untouched_film's_nearest_atom_Å": 2.98, "film's_largest_move_Å": "O 0.08", "film's_strain_energy_eV": 0.01, "film's_bonds_changed": "none", "film's_atoms_within_4_Å_of_that_centre": "O -0.30 -2.74 -1.32; O 0.42 3.12 0.21; O -1.59 2.19 1.80; O 2.43 0.64 2.10; O 0.34 -0.82 3.15; O -0.53 -0.73 -3.19; O 2.39 -0.60 -2.30; O -3.39 -0.32 0.10; O 1.36 1.82 -2.64; O -1.28 1.75 -2.79; O 2.88 2.18 0.06; Si 1.97 -0.64 2.96; O 2.64 -2.52 -0.41; Si -0.52 -2.33 -2.87; Si 3.34 -1.30 -1.17; O 0.82 -3.54 1.01; Si 3.52 1.01 0.95; Si -0.74 3.49 1.30; O 3.81 -0.22 -0.05; Si -1.73 0.34 -3.43; O 2.56 -1.93 2.18; O -2.96 -0.11 -2.51; Si -0.22 -3.89 -0.17"}}, "cell 3": {"energy_above_the_free_gas_eV": {"r²SCAN+rVV10": 0.03, "rev-vdW-DF2": 0.12, "PBE0-D3(BJ)": 0.14, "r²SCAN": 0.29}, "r²SCAN+rVV10": {"zero-point_energy_above_the_free_gas's_eV": 0.02, "gas's_wavenumbers_per_cm": [80, 120, 150], "nearest_contacts_Å": "Ar···O 2.89, Ar···O 2.98, Ar···O 2.99, Ar···O 3.01, Ar···O 3.04, Ar···O 3.06", "gas's_Bader_charge": 0.0, "from_its_centre_to_the_untouched_film's_nearest_atom_Å": 2.77, "film's_largest_move_Å": "O 0.14", "film's_strain_energy_eV": 0.05, "film's_bonds_changed": "none", "film's_atoms_within_4_Å_of_that_centre": "O 0.10 1.36 -2.55; O 1.99 -1.82 1.26; O -0.38 -2.84 0.86; O 1.88 0.70 2.24; O -2.03 1.90 -1.24; O 0.80 2.72 1.16; O -3.02 0.17 0.51; O -1.40 -2.43 -1.55; O 0.85 -1.68 -2.91; Si 2.48 -0.77 2.39; Si -1.62 -3.14 -0.11; O 2.73 0.73 -2.18; Si 2.19 2.19 1.77; Si -1.13 2.40 -2.46; Si -3.35 1.18 -0.70; Si 1.08 -3.15 1.43; Si 1.66 1.72 -2.85; O -1.59 0.90 3.41; Si -0.57 -2.50 -2.93; O -2.94 -2.50 0.57; O 3.23 2.18 0.52; Si -3.58 -1.17 1.23"}}, "cell 4": {"energy_above_the_free_gas_eV": {"r²SCAN+rVV10": -0.15, "rev-vdW-DF2": -0.05, "PBE0-D3(BJ)": -0.08, "r²SCAN": 0.09}, "r²SCAN+rVV10": {"zero-point_energy_above_the_free_gas's_eV": 0.02, "gas's_wavenumbers_per_cm": [60, 100, 120], "nearest_contacts_Å": "Ar···O 3.03, Ar···O 3.08, Ar···O 3.08, Ar···O 3.12, Ar···O 3.17, Ar···O 3.23", "gas's_Bader_charge": 0.0, "from_its_centre_to_the_untouched_film's_nearest_atom_Å": 2.99, "film's_largest_move_Å": "O 0.06", "film's_strain_energy_eV": 0.01, "film's_bonds_changed": "none", "film's_atoms_within_4_Å_of_that_centre": "O 1.09 2.80 0.44; O -1.79 -1.29 -2.14; O -1.44 -1.26 2.42; O 3.02 0.80 0.04; O -3.10 -0.37 0.57; O -0.10 0.38 -3.21; O 2.62 -1.54 -1.26; O 1.28 -1.30 2.76; Si -0.50 -1.21 -3.14; Si 2.47 2.33 -0.26; O 0.55 -2.27 -2.50; Si -2.64 -1.68 1.41; O -1.99 -2.81 0.45; Si -0.20 -1.30 3.46; Si 3.66 -0.34 -0.95; O 2.30 2.43 -1.89; O 0.50 -3.83 0.58"}}, "cell 5": {"energy_above_the_free_gas_eV": {"r²SCAN+rVV10": 0.03, "rev-vdW-DF2": 0.18, "PBE0-D3(BJ)": 0.13, "r²SCAN": 0.29}, "r²SCAN+rVV10": {"zero-point_energy_above_the_free_gas's_eV": 0.02, "gas's_wavenumbers_per_cm": [100, 120, 140], "nearest_contacts_Å": "Ar···O 2.88, Ar···O 2.90, Ar···O 2.95, Ar···O 3.07, Ar···O 3.09, Ar···O 3.18", "gas's_Bader_charge": 0.0, "from_its_centre_to_the_untouched_film's_nearest_atom_Å": 2.76, "film's_largest_move_Å": "O 0.19", "film's_strain_energy_eV": 0.07, "film's_bonds_changed": "none", "film's_atoms_within_4_Å_of_that_centre": "O -0.59 -0.61 2.76; O 0.03 -2.46 -1.53; O 1.47 1.99 -1.61; O 3.04 0.43 0.10; O -1.87 2.45 0.21; O -3.04 0.44 -0.83; Si 2.54 1.90 -0.41; O -2.83 0.44 1.74; Si -3.06 1.40 0.45; O -1.75 -0.89 -2.77; O -2.49 -2.19 -0.79; O 1.95 2.67 0.86; O 1.24 1.27 3.01; Si -2.94 -0.91 -1.68; Si 1.04 -3.30 -0.61; O 1.11 -3.19 1.04; O -0.93 2.26 -2.61; Si 0.82 -0.22 3.49; Si -0.70 -2.13 -2.94; Si -2.19 -0.38 2.99; Si 0.63 2.21 -2.96; O 2.49 -2.77 -1.09"}}}, "run_times": ["r²SCAN+rVV10 relaxation and vibrations of the free gas, in VASP (1 atoms): 98 s on 16 vCPUs (Intel Xeon).", "single points in r²SCAN+rVV10, then rev-vdW-DF2, then r²SCAN, then PBE0-D3(BJ), in VASP, 16 runs (1 to 121 atoms): 177 to 1,926 s each on 16 vCPUs (AMD EPYC, Intel Xeon).", "r²SCAN+rVV10 relaxation of the film alone, in VASP, 10 runs (120 atoms): 204 to 514 s each on 16 vCPUs (AMD EPYC, Intel Xeon).", "the search for sites and paths with the learned potential PET-MAD-S 1.6, 5 runs (121 atoms): 2,226 to 5,786 s each on 16 vCPUs (AMD EPYC).", "r²SCAN+rVV10 relaxation of the gas at a site, in VASP, 12 runs (121 atoms): 153 to 332 s each on 16 vCPUs (AMD EPYC, Intel Xeon).", "r²SCAN+rVV10 search for the saddle at a top, in VASP, 21 runs (121 atoms): 396 to 920 s each on 16 vCPUs (AMD EPYC, Intel Xeon).", "r²SCAN+rVV10 relaxations from both sides of the highest top, in VASP, 5 runs (121 atoms): 908 to 2,659 s each on 16 vCPUs (AMD EPYC, Intel Xeon).", "single points in r²SCAN+rVV10, in VASP, 10 runs (120 atoms): 219 to 550 s each on 16 vCPUs (AMD EPYC, Intel Xeon).", "r²SCAN+rVV10 vibrations of the gas in the held film, in VASP, 10 runs (121 atoms): 438 to 663 s each on 16 vCPUs (AMD EPYC, Intel Xeon)."]}